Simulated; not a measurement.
{"formula": "Sc2Al", "space_group": "P6_3/mmc", "property": "relaxed structure and ground state", "method": {"name": "r²SCAN+rVV10", "program": "dft", "in_general": "The crystal is relaxed with density functional theory in a plane-wave PAW code, using r²SCAN+rVV10, with spin. That is r²SCAN, a meta-GGA functional, with the nonlocal rVV10 term for dispersion forces. DFT starts from a learned potential's guess (PET-MAD or PET-OMat) where that lies near the starting structure, and from the starting structure too where the guess goes far. A few collinear magnetic orders are tried wherever a moment survives, and the relaxation keeps the starting symmetry unless such an order lowers it. All this is at 0 K, for perfectly ordered crystals, without zero-point energy, spin–orbit coupling or a Hubbard U."}, "structure": {"cell": {"a": 4.879, "c": 6.149}, "sites": [["Sc", "2a", 0, 0, 0], ["Sc", "2c", "1/3", "2/3", 0.25], ["Al", "2d", "1/3", "2/3", 0.75]], "relaxed_in": "r²SCAN+rVV10", "starting_structure": "a calculated one from the Materials Project", "before_relaxation": {"space_group": "P6_3/mmc", "cell": {"a": 4.893, "c": 6.161}, "sites": [["Sc", "2a", 0, 0, 0], ["Sc", "2c", "1/3", "2/3", 0.25], ["Al", "2d", "1/3", "2/3", 0.75]]}}, "values": {"volume_Å3_per_atom": 21.13, "density_g_per_cm3": 3.06, "formation_energy_eV_per_atom": -0.379, "cohesive_energy_eV_per_atom": 4.44, "band_gap_eV": 0.0, "magnetic_order": "ferromagnetic", "net_spin_moment_μB_per_formula_unit": 0.77, "largest_atomic_spin_moment_μB": 0.31}, "notes_on_the_results": {"notes": ["Relaxed Sc₂Al: space group P6_3/mmc, 6 atoms in the primitive cell, 21.13 Å³ per atom, 3.06 g/cm³", "Neighbours: Sc1 has 8 Sc (2 at 3.07 and 6 at 3.21 Å) and 6 Al at 3.21 Å. Sc2 has 5 Al (3 at 2.82 and 2 at 3.07 Å) and 6 Sc at 3.21 Å. Al has 11 Sc (3 at 2.82, 2 at 3.07 and 6 at 3.21 Å).", "Formation energy: −0.379 eV per atom, from hcp Sc (space group P6_3/mmc, ferromagnetic in r²SCAN+rVV10, unlike the real metal; the moments lower it by about 40 meV per atom) and fcc Al (space group Fm-3m).", "Cohesive energy: 4.44 eV per atom, from free atoms. The elements' own are Sc 4.21, Al 3.74. The calculated values leave out spin–orbit coupling, which lowers the cohesive energy of this crystal by 0.02 eV per atom, to 4.42. That estimate has only the changes in the elements' own cohesive energies.", "Magnetism: ferromagnetic, with a net moment of 0.77 μB per formula unit (μ₀M = 0.141 T). The moments within atomic spheres, whose radii are about 0.4 of each atom's shortest bond and so grow with it, are Sc1 0.31, Sc2 0.18, Al −0.04 μB. DFT often gives a metal weak moments that the real one lacks, so these may not be real.", "This is the lowest state found from eight collinear starts. On the structure relaxed from parallel spins, rougher runs with fewer k-points give the states these energies in meV per Sc: parallel, 0; no moments, +6.6. With the full k-points, and relaxed only where that promised a gain, the best other state lies 7.5 meV per Sc higher.", "Band gap (r²SCAN+rVV10): none, so it is a metal. The density of states at the Fermi level, averaged over about 0.1 eV, is 0.90 per eV per atom. Its spin polarisation is 52%, in favour of the majority spin."]}, "run_times": {"this_calculation": ["r²SCAN+rVV10 single point, 7 runs (6 atoms): from 5 s (294 k-points, light settings) to 16 s (800 k-points, spin-polarised) on 4 vCPUs (AMD EPYC), summing to 72 s.", "r²SCAN+rVV10 single point, 3 runs (12 atoms, 192 k-points, spin-polarised, light settings): 11 to 35 s each on 16 vCPUs, summing to 58 s.", "r²SCAN+rVV10 relaxation (6 atoms, 384 k-points, spin-polarised, 4 steps): 21 s on 16 vCPUs (Intel Xeon).", "r²SCAN+rVV10 single point, 2 runs (6 atoms, 294 k-points, spin-polarised, light settings): 19 to 34 s each on 4 vCPUs (AMD EPYC).", "r²SCAN+rVV10 single point with band energies (6 atoms, 800 k-points, bands at 162 k-points, spin-polarised): 18 s on 16 vCPUs (AMD EPYC).", "Together these used 34 vCPU-minutes."]}}